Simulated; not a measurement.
{"formula": "LiCrGe2O6", "space_group": "P2_1/c", "property": "relaxed structure and ground state", "method": {"name": "MS2", "program": "VASP 6.6.1", "in_general": "The crystal is relaxed with density functional theory in VASP, a plane-wave PAW code, using MS2, a meta-GGA functional, with spin. DFT starts from a learned potential's guess (PET-MAD or PET-OMat) where that lies near the starting structure, and from the starting structure too where the guess goes far. A few collinear magnetic orders are tried wherever a moment survives, and the relaxation keeps the starting symmetry unless such an order lowers it. All this is at 0 K, for perfectly ordered crystals, without zero-point energy, spin–orbit coupling, a Hubbard U or long-range dispersion forces. VASP gives the energies, forces and stresses, and our own optimiser moves the atoms and the cell, with the stress corrected for the finite cutoff. In our tests, runs on one structure settled in states up to 0.17 eV per atom apart, and volumes were up to 8% too small."}, "caution": "Some of these results are doubtful; see the notes after them.", "values": {"volume_Å3_per_atom": 10.84, "density_g_per_cm3": 4.6, "formation_energy_eV_per_atom": -1.989, "band_gap_eV": 2.65, "least_direct_gap_eV": 2.74, "magnetic_order": "ferromagnetic", "net_spin_moment_μB_per_formula_unit": 3.0, "largest_atomic_spin_moment_μB": 2.34}, "structure": {"cell": {"a": 9.546, "b": 8.726, "c": 5.343, "beta": 102.99}, "sites": [["Li", "4e", 0.2445, 0.0094, 0.4609], ["Cr", "4e", 0.2485, 0.6591, 0.4593], ["Ge", "4e", 0.0538, 0.1587, 0.8243], ["Ge", "4e", 0.4535, 0.1562, 0.2257], ["O", "4e", 0.1123, 0.1852, 0.1603], ["O", "4e", 0.1333, 0.5056, 0.2402], ["O", "4e", 0.1371, 0.6675, 0.7408], ["O", "4e", 0.3566, 0.6668, 0.1811], ["O", "4e", 0.3807, 0.2067, 0.4913], ["O", "4e", 0.3867, 0.5274, 0.6702]], "relaxed_in": "MS2", "starting_structure": "a measured one from the Crystallography Open Database", "before_relaxation": {"space_group": "P2_1/c", "cell": {"a": 9.52, "b": 8.719, "c": 5.341, "beta": 103.15}, "sites": [["Li", "4e", 0.2429, 0.0141, 0.4639], ["Cr", "4e", 0.2487, 0.6599, 0.4614], ["Ge", "4e", 0.0542, 0.1584, 0.8246], ["Ge", "4e", 0.4532, 0.1556, 0.2266], ["O", "4e", 0.1129, 0.1891, 0.1577], ["O", "4e", 0.1308, 0.5072, 0.2447], ["O", "4e", 0.1359, 0.6679, 0.7409], ["O", "4e", 0.3573, 0.6675, 0.1841], ["O", "4e", 0.3824, 0.2094, 0.4903], ["O", "4e", 0.3858, 0.5259, 0.6688]]}}, "measured": ["Measured at 295 K: a = 9.520 Å, b = 8.719 Å, c = 5.341 Å and β = 103.15° (Redhammer et al., Acta Crystallographica C, 2008; COD 2016855). The relaxed volume is 0.5% larger. In the measured cell, the relaxed fractional coordinates put every atom within 0.05 Å of its measured place."], "notes_on_the_results": {"notes": ["Relaxed LiCrGe₂O₆: space group P2_1/c, 40 atoms in the primitive cell, 10.84 Å³ per atom, 4.60 g/cm³", "Neighbours: Li has 6 O at 2.02 to 2.37 Å [LiO₆ octahedron, uneven bonds, angles 74 to 114°]. Cr has 6 O at 1.91 to 2.06 Å [CrO₆ octahedron, angles 80 to 99°]. Ge1 and Ge2 have 4 O at 1.72 to 1.78 Å [GeO₄ tetrahedron, angles 100 to 118°]. O1 and O5 have 2 Ge at 1.76 to 1.78 Å (122 to 125° apart) and 1 Li at 2.14 to 2.37 Å. O2 has 1 Ge at 1.73 Å, 1 Cr at 1.95 Å and 1 Li at 2.02 Å. O3 and O4 have 1 Ge at 1.77 to 1.78 Å, 2 Cr at 1.99 to 2.06 Å and 1 Li at 2.07 to 2.08 Å. O6 has 1 Ge at 1.72 Å, 1 Cr at 1.91 Å (Ge–O–Cr 147°) and 1 Li at 2.30 Å. The shortest Li–Ge distance is 2.89 Å, Li–Cr 3.03 Å, Cr–Cr 3.11 Å, Ge–Ge 3.11 Å and Cr–Ge 3.21 Å.", "Formation energy: −1.989 eV per atom, from bcc Li (space group Im-3m), antiferromagnetic bcc Cr (space group Im-3m), Ge (space group Fd-3m) and O₂ molecules.", "Magnetism: undecided, since the lowest states are too close to rank with confidence. One has opposed spins and no net moment, and the results here are for another, which is ferromagnetic, with a net moment of 3.00 μB per formula unit (μ₀M = 0.322 T). The moments within atomic spheres, whose radii are about 0.4 of each atom's shortest bond and so grow with it, are Cr 2.34 μB.", "No state is clearly lower than this one, of those found from 13 collinear starts. On the structure relaxed from parallel spins, rougher runs with fewer k-points give the states these energies in meV per Cr, by the share of Cr–Cr pairs that are opposed: half at 3.11 Å, none at 5.48 Å and all at 5.60 Å, −7.2; half at 3.11 Å, all at 5.48 Å and none at 5.60 Å, −6.3; half at 3.11 Å, all at 5.48 Å and all at 5.60 Å, −4.5; half at 3.11 Å, none at 5.48 Å and none at 5.60 Å, −3.5; all at 3.11 Å, all at 5.48 Å and all at 5.60 Å, −2.0; parallel, 0. With each relaxed and with the full k-points, the best other state lies 1.8 meV per Cr lower. That is within these runs' error, and here parallel spins are shown. The gap depends on the order: in MS2 and on the same k-points, the other state, with opposed spins and no net moment, has a gap that is 0.08 eV wider. The list leaves out further states, from −0.9 up.", "Band gap (MS2): 2.65 eV, from the top of the valence bands at a point near k = (0.5, 0.42, 0) in the majority spin to the bottom of the conduction bands at Γ in the other. The least direct gap within one spin is 2.74 eV, at Γ. Here k is in the reciprocal axes of the conventional cell."]}, "run_times": {"this_calculation": ["VASP, MS2 single point, 15 runs (spin-polarised): from 7.4 min (40 atoms, 12 k-points, light settings) to 64 min (40 atoms, 54 k-points) on 16 vCPUs, summing to 6.7 h.", "VASP, MS2 single point (40 atoms, 12 k-points, light settings): 18 min on 4 vCPUs (Intel Xeon).", "VASP, MS2 single point, 2 runs (80 atoms, 3×3×3 k-mesh, spin-polarised): 92 min to 3.6 h each on 32 vCPUs.", "The learned potential PET-OMat, finite-difference Hessian to precondition DFT's relaxation, 2 runs: 22 s (40 atoms) and 31 s (80 atoms) on 4 vCPUs (AMD EPYC).", "VASP, MS2 relaxation, 2 runs (spin-polarised): 39 min (40 atoms, 16 k-points, 4 steps) and 1.9 h (80 atoms, 8 k-points, 3 steps) on 32 vCPUs (AMD EPYC).", "VASP, MS2 relaxation, unfinished (80 atoms, 8 k-points, spin-polarised): 10 h on 32 vCPUs (AMD EPYC).", "VASP, MS2 single point with band energies (40 atoms, 54 k-points, bands at 87 k-points, spin-polarised): 1.8 h on 32 vCPUs (Intel Xeon).", "Together these used 733 vCPU-hours."]}}